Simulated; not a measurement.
{"formula": "UOSeBr", "space_group": "R3m", "property": "effective masses", "method": {"name": "r²SCAN+rVV10 without spin–orbit coupling or phonons, as the bare bands' conductivity masses, averaged over each edge's carriers at 300 K", "program": "The DFT code and BoltzTraP2 26.3.1"}, "notes": ["A carrier's mass is the harmonic mean over directions.", "The distance to the next band is the least at one k-point, among the states within 0.1 eV of the edge.", "A density-of-states mass is that of one band with both spins which would hold as many carriers.", "The moments are held in their order, which a real crystal may have lost at 300 K. Another order, even of nearly the same energy, can halve or double a heavy mass.", "Values are capped at 50 mₑ. A heavier mass is only rough, and the interpolation's noise can make it far too light.", "In reality an actinide's 5f bands are much changed by spin–orbit coupling and by correlation, which are left out, so the figures for any edge that is made of them are only a rough guide.", "Coordinates of k are in the reciprocal axes of the conventional cell.", "The remaining notes are on the crystal's structure and ground state.", "A partly filled 5f shell has several states in r²SCAN, and a calculation can end in one that is up to 0.1 eV per atom above the lowest, with another gap and another ranking of the magnetic orders.", "The ground state's moments on uranium are the spins alone, without the orbital moments that spin–orbit coupling brings. The real moments on uranium, and their order, may be quite different, or they may vanish.", "r²SCAN puts the filled 5f levels of uranium too high and the empty ones too low, so the real gap may be much wider than r²SCAN's, as it was by 1.5 to 2 eV in our tests of three dioxides.", "The ground state's two gaps alone don't show whether spin–orbit coupling has inverted the bands.", "With spin–orbit coupling a gap in r²SCAN+rVV10 is usually too narrow, unless the bands are inverted, so it needn't be nearer the real one than the gap without.", "r²SCAN+rVV10 can choose the wrong magnetic order, or give one to a crystal that really has none."], "caution": "Some of these results are doubtful; see the notes after them.", "structure": {"cell": {"a": 3.821, "c": 21.134}, "sites": [["U", "3a", 0, 0, 0], ["O", "3a", 0, 0, 0.3243], ["Se", "3a", 0, 0, 0.7529], ["Br", "3a", 0, 0, 0.5633]], "relaxed_in": "r²SCAN+rVV10", "starting_structure": "a calculated one from the Alexandria database"}, "values": {"electron_mass_mₑ": 3.3, "electron_masses_by_direction_mₑ": {"in the ab plane": 2.2, "along c": "over 50"}, "electron_density_of_states_mass_mₑ": 5.2, "effective_density_of_conduction_states_at_300_K_per_cm3": 3e+20, "conduction_bottom_at": "near k = (0.34, 0.34, 0.19)", "distance_to_the_next_conduction_band_of_its_spin_eV": 0.06, "distance_to_the_conduction_bottom_of_the_other_spin_eV": 0.55, "hole_mass_mₑ": 8.0, "hole_masses_by_direction_mₑ": {"in the ab plane": 6.3, "along c": 17}, "hole_density_of_states_mass_mₑ": 5.3, "effective_density_of_valence_states_at_300_K_per_cm3": 3e+20, "valence_top_at": "zone-boundary point k = (0, 0, 1.5)", "distance_to_the_next_valence_band_of_its_spin_eV": 0.23, "distance_to_the_valence_top_of_the_other_spin_eV": 0.16}, "ground_state": {"method": "r²SCAN+rVV10", "program": "dft", "energy_above_hull_meV_per_atom": 100, "magnetic_order": "ferromagnetic", "kind_of_order_is_decided_in_this_method": false}, "notes_on_the_results": {"notes": ["Spin–orbit coupling, which is left out, takes much of r²SCAN+rVV10's gap, so the real masses may be far from these, and even several times lighter.", "Electrons, whose edge lies at a point near k = (0.34, 0.34, 0.19): 2.24 mₑ in the ab plane and 56 along c, with a harmonic mean of 3.29. Their density-of-states mass, that of one band with both spins which would hold as many carriers as all their valleys do, is 5.19 mₑ. At the edge's own wavevector, the next band of its spin lies 0.21 eV higher. Among the states within 0.1 eV of the edge, that vertical distance falls to about 0.06 eV. The other spin's edge lies about 0.55 eV higher.", "HSE06 puts the valence top at Γ, so the holes' masses may differ from these.", "The gap of these bands, 0.44 eV, is well under HSE06's, 1.27, so their edges may be other states than the real ones, or have other shapes.", "The remaining notes are on the crystal's structure and ground state.", "The gap depends on the magnetic order: on the k-points of the final runs in r²SCAN+rVV10, an order with opposed spins at +1.9 meV per U has a gap about 0.3 eV wider than the given order's."], "on_the_method": {"known_error": "We have no test on magnets or on bands as narrow as its electrons' and holes', whose masses depend strongly on the functional, and whose real carriers often hop as small polarons."}}, "run_times": {"this_property": ["r²SCAN+rVV10 single point with band energies, 5 runs (4 atoms, 500 k-points, spin-polarised): from 25 s (bands at 272 k-points) to 1.7 min (bands at 320 k-points) on 16 vCPUs (Intel Xeon), summing to 4.8 min.", "r²SCAN+rVV10 single point with band energies (4 atoms, 500 k-points, bands at 1 k-point, spin-polarised): 89 s on 4 vCPUs (Intel Xeon).", "BoltzTraP2, band interpolation and Boltzmann transport (4 atoms, 9 bands, 694 irreducible k-points): 15 s on 4 vCPUs (Intel Xeon).", "Together these used 84 vCPU-minutes."]}}